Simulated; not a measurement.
{"formula": "Mn5Co6Ru", "space_group": "Cmmm", "property": "magnetocrystalline anisotropy and orbital moments", "method": {"name": "r²SCAN with spin–orbit coupling, in the projected form, by second variation, summed by tetrahedra, without the spins' canting", "program": "dft", "known_error": "On 20 ferromagnetic metals in our tests, given their measured structures and orders, it had the measured easy direction for 16 and the anisotropy constant within a factor of two for 10, but another order can reverse its sign. r²SCAN has no unique form for spins that can tilt. On 60 random magnets with small cells, in the DFT code but with smearing, older PAW data and coarser k-meshes, the spin–orbit part in its multicollinear form, which we trust less, differed from the projected form's by a median of 21%, and had the other sign for 6."}, "notes": ["These values belong to the calculated collinear order, which may well not be the real one, and another order would have others.", "The anisotropy field is 2K/M, the magnetic hardness is √(K/μ₀M²), and the bound on the energy product is for a coercivity as large as that field.", "The anisotropy is for 0 K, and includes the dipolar energy. We haven't tested the orbital moments against measurements.", "An element's sites are numbered as they come in the structure.", "The remaining notes are on the crystal's structure and ground state.", "r²SCAN puts the magnetic metals Cr, Fe and Co too low in energy beside many of their compounds, so one that has been made can seem unstable, most of all where that element is among its competing phases.", "r²SCAN can give a metal moments that are too large, or that the real one lacks, and can choose the wrong order.", "r²SCAN's large moments on Mn made several metals' volumes over 5% too large in our tests."], "caution": "Some of these results are doubtful; see the notes after them.", "structure": {"cell": {"a": 4.07, "b": 12.197, "c": 5.745}, "sites": [["Mn", "2a", 0, 0, 0], ["Mn", "4i", 0, 0.3322, 0], ["Mn", "4j", 0, 0.3308, 0.5], ["Co", "4l", 0, 0.5, 0.2524], ["Co", "8n", 0, 0.1653, 0.2512], ["Ru", "2d", 0, 0, 0.5]], "relaxed_in": "r²SCAN", "starting_structure": "a calculated one from the Alexandria database"}, "values": {"anisotropy_constant_MJ_per_m3": 0.086, "anisotropy_energy_meV_per_magnetic_atom": 0.0069, "easy_axis": "b", "hard_axis": "a", "direction_is_clear_of_the_k_point_error": true, "anisotropy_field_T": 0.1, "magnetic_hardness_parameter": 0.16, "bound_on_the_energy_product_kJ_per_m3": 162, "spin_magnetisation_T": 2.06, "orbital_moments_μB": {"spins along b": {"Mn1": 0.018, "Mn2": 0.014, "Mn3": 0.013, "Co1": 0.061, "Co2": 0.038, "Ru": 0.013}, "spins along c": {"Mn1": 0.009, "Mn2": 0.012, "Mn3": 0.02, "Co1": 0.054, "Co2": 0.041, "Ru": 0.009}}}, "ground_state": {"method": "r²SCAN", "program": "dft", "energy_above_hull_meV_per_atom": 54, "magnetic_order": "ferromagnetic"}, "notes_on_the_results": {"notes": ["Spin–orbit coupling is added to the collinear state by second variation. In r²SCAN the spin moments within atomic spheres are Mn1 3.20, Mn2 3.26, Mn3 3.22, Co1 1.59, Co2 1.38, Ru 1.03 μB. The magnetic atoms are taken to be those of Mn1, Mn2, Mn3, Co1 and Co2.", "The easiest direction is b. Spins along c cost 0.0069 meV per magnetic atom more, and along a, the hardest, 0.0198. The barrier between the first two is K = 0.086 MJ/m³, to within about 0.032 from the k-points and how they are summed.", "In meV per magnetic atom, the energy along c less that along b is made of +0.0051 from spin–orbit coupling in second variation with smearing, +0.0015 from removing the smearing and +0.0003 from the dipolar fields between the atoms (without a sample's shape). Half the change in each element's spin–orbit energy is Mn +0.0094, Co +0.0161, Ru −0.0207. That splits what two elements cause together equally between them, and would add up to the first part if second order were exact.", "Orbital moments are means over a site's atoms, projected on orthogonalised (Löwdin) atomic orbitals, in second variation, and positive where parallel to the atom's spin.", "The elements' parts nearly cancel, so second variation may be far off a self-consistent result.", "The dipolar part is summed over the spin density of the run without spin–orbit coupling. It leaves out each atom's field on itself, taking an atom to be all the points that lie nearest to it.", "In its projected form, r²SCAN sees the spin density only along the direction that is being tested, so a tilt of the spins away from that direction has no exchange field. Symmetry lets the spins cant when they lie along some of these directions. The projected form leaves out the energy of that canting, which can exceed the whole anisotropy, and reverse its sign.", "The finest k-mesh has 2,592 points. The directions' energies are summed on it by tetrahedra, which have no smearing but converge more slowly with the k-mesh. The density, the spin and orbital moments and the elements' shares have a Gaussian smearing of 0.1 eV. The PAW data and the cutoff, of 561 eV, are the defaults of the DFT code.", "The remaining notes are on the crystal's structure and ground state.", "The crystal's relaxation moved far from the starting structure.", "The crystal's relaxation began in space group P2/m with 12 atoms in the primitive cell, and ended within 0.03 Å of the higher symmetry of space group Cmmm.", "The ground state leaves out spin–orbit coupling, which is strong on Ru, and can change or remove the moments, and with them the order and any gap."]}, "run_times": {"this_property": ["r²SCAN single point (12 atoms, 324 k-points, spin-polarised): 20 s on 8 vCPUs (Intel Xeon).", "NumPy and SciPy, dipolar sum over the spin density: 4 s on 8 vCPUs (Intel Xeon).", "r²SCAN single point with force-theorem magnetic anisotropy, continued from the converged state (12 atoms, 324 k-points, 2,592-point k-mesh for the non-self-consistent bands, spin-polarised): 3.4 min on 8 vCPUs (Intel Xeon).", "Together these used 30 vCPU-minutes."]}}